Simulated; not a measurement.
{"formula": "Cs2BaNp2S7", "space_group": "I4/mmm", "property": "band gap", "method": {"name": "HSE06, without phonons or spin–orbit coupling", "program": "dft", "known_error": "We have no test on such magnets, and in our tests on four magnetic dioxides of actinides HSE06 missed the measured gap by 0.3 eV on average."}, "notes": ["Whether the gap is direct is judged in the zone of the magnetic cell, which is twice as large as the crystal's primitive cell and folds its bands.", "Spin–orbit coupling, which is left out, splits a partly filled f shell, and may change this gap markedly.", "The remaining notes are on the crystal's structure and ground state.", "A partly filled 5f shell has several states in r²SCAN, and a calculation can end in one that is up to 0.1 eV per atom above the lowest, with another gap and another ranking of the magnetic orders.", "The ground state's moments on neptunium are the spins alone, without the orbital moments that spin–orbit coupling brings. The real moments on neptunium, and their order, may be quite different, or they may vanish.", "r²SCAN puts the filled 5f levels of neptunium too high and the empty ones too low, so the real gap may be much wider than r²SCAN's.", "r²SCAN+rVV10 can choose the wrong magnetic order, or give one to a crystal that really has none."], "caution": "The crystal's structure or ground state is in some doubt; see the notes after the results.", "values": {"band_gap_eV": 1.27, "gap_type": "direct", "least_direct_gap_eV": 1.27, "band_gap_with_spin_orbit_eV": null}, "structure": {"cell": {"a": 5.23, "c": 27.024}, "sites": [["Cs", "4e", 0, 0, 0.1836], ["Ba", "2a", 0, 0, 0], ["Np", "4e", 0, 0, 0.4052], ["S", "2b", 0, 0, 0.5], ["S", "4e", 0, 0, 0.3148], ["S", "8g", 0, 0.5, 0.0854]], "relaxed_in": "r²SCAN+rVV10", "starting_structure": "a calculated one from the Alexandria database"}, "ground_state": {"method": "r²SCAN+rVV10", "program": "dft", "energy_above_hull_meV_per_atom": 70, "band_gap_eV": 0.61, "band_gap_with_spin_orbit_eV": 0.41, "magnetic_order": "antiferromagnetic"}, "notes_on_the_results": {"notes": ["HSE06 with spin–orbit coupling isn't set up here for magnets. The change that the coupling makes in r²SCAN+rVV10 would leave a gap of 1.07 eV, but what it does to this partly filled shell there needn't hold in HSE06.", "The remaining notes are on the crystal's structure and ground state.", "In its magnetic order, a distortion strains the crystal by up to 0.5% and shifts atoms by up to 0.02 Å, which is averaged out in the structure that is given.", "A run with spin–orbit coupling can settle in several states, so it was started both afresh and from the saved density of a run without the coupling. The start from the density gives the values with the coupling, since it ended 90 meV per Np atom below the fresh start, which had no gap, or one under 0.05 eV. These starts can't rule out a still lower state. Each run that read the density was on the DFT code, and its time includes a repeat of the run that saved it."]}, "run_times": {"this_property": ["HSE06 single point with band energies, 2 runs (24 atoms, 10 k-points, bands at 7 k-points, spin-polarised): 13 to 16 min each on 32 vCPUs (AMD EPYC).", "PBEsol+U single point, 2 runs (24 atoms, 6 k-points, spin-polarised): 18 s to 2.0 min each on 4 vCPUs.", "PBEsol+U single point (24 atoms, 6 k-points, spin-polarised): 90 s on 16 vCPUs (AMD EPYC).", "PBEsol+U search for the lowest filling of the orbitals (24 atoms, 6 k-points, spin-polarised, light settings): 4.5 min on 4 vCPUs (AMD EPYC).", "Together these used 16 vCPU-hours."]}}